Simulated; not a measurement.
{"formula": "SrAlON", "space_group": "Pca2_1", "property": "band gap", "method": {"name": "HSE06, without phonons or spin–orbit coupling, but for the values that name the coupling", "program": "dft", "known_error": "In our tests on 150 semiconductors to which it gave 1 to 4 eV, HSE06 missed the measured gap by 0.3 eV on average, and was up to about 1 eV too narrow in ionic ones."}, "structure": {"cell": {"a": 5.831, "b": 7.338, "c": 5.32}, "sites": [["Sr", "4a", 0.0543, 0.1718, 0], ["Al", "4a", 0.086, 0.593, 0.0047], ["O", "4a", 0.0012, 0.1638, 0.4882], ["N", "4a", 0.1367, 0.5443, 0.3428]], "relaxed_in": "r²SCAN", "starting_structure": "a calculated one from the Open Quantum Materials Database"}, "values": {"band_gap_eV": 3.34, "gap_type": "direct", "valence_top_at": "Γ", "conduction_bottom_at": "Γ", "least_direct_gap_eV": 3.34, "band_gap_with_spin_orbit_eV": 3.34}, "ground_state": {"method": "r²SCAN", "program": "dft", "energy_above_hull_meV_per_atom": 89, "band_gap_eV": 2.64, "magnetic_order": "none"}, "notes_on_the_results": {"notes": ["Spin–orbit coupling doesn't change the gap in r²SCAN on this structure, and so is taken not to change HSE06's."]}, "run_times": {"this_property": ["HSE06 single point with band energies (16 atoms, 54 k-points, bands at 5 k-points): 20 s on 16 vCPUs (AMD EPYC).", "r²SCAN+SOC single point with band energies (16 atoms, 54 k-points, with a search for the band edges over many further k-points): 34 s on 16 vCPUs (AMD EPYC).", "Together these used 14 vCPU-minutes.", "Of these, the runs added for a study of the band edges with spin–orbit coupling (methods run: r²SCAN+SOC) used 9.1 vCPU-minutes.", "A calculation may also rest on runs that weren't added for it."]}}